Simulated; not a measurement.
{"subject": "A step of wet etching: the Si–O bond of Si(SiH₃)₃–OH, attacked in water by HF₂⁻, with 3 further water molecules", "context": "The cluster is a free molecule that stands for one site of silicon, with no lattice to hold it. The etchant is met in buffered and dilute HF. Clusters and etchants are crossed systematically, so this needn't be a workable etch, and one step's rate isn't a film's etch rate.", "cluster_smiles": "[SiH3][Si:1]([SiH3])([SiH3])[OH:2]", "etchant_smiles": "[F-:3].F", "numbered_atoms": "1 is the centre, 2 leaves it, and 3 or an atom like it attacks. Protons on N, O, S and halogens are free to move, so the names are of the starting forms.", "total_charge": -1, "method": {"search": "A learned potential (OrbMol-v2), with a correction for the solvent that we fitted to DFT, searched at random for the complexes, intermediates and saddles, with protons passing directly or by way of the other molecules. It kept only paths on which the named etchant breaks the named bond, though a water may bind the centre too, and which leave the cluster's other bonds whole. So an attack by another of the molecules, on another bond or on a capping group may be faster. Most of that search ran on a quicker network that we taught to copy the potential, which then refined the lowest. All structures are closed shells, so no path by way of radicals, or of the solid's own electrons and holes, was searched.", "structures_and_vibrations": "B3LYP-D4 in PySCF, in a C-PCM continuum of water with SMD's radii (but at least 2 Å for metals), then converged the lowest candidates, followed each saddle downhill to both its ends by relaxations in short steps, and gave the vibrations, by differences of its forces. Its basis is def2-SVP on H to F, and def2-TZVP on heavier atoms without the main groups' f functions, with diffuse functions on N, chalcogens and halogens. Every structure, vibration and energy here is from DFT or beyond. ", "energies": "Final energies are single points by PySCF, in the def2-TZVPD basis with density fitting, in SMD's continuum of water at 25 °C, with SMD18's radii for Br and I and at least 2 Å for each metal. Elements past Kr have def2's scalar-relativistic core potentials, and there is no other relativity, no spin–orbit coupling and no counterpoise correction. The second continuum is C-PCM, with 1.2 times the van der Waals radii (1.32 Å for H, and at least 2.4 Å for metals) and no surface tensions. The values in a vacuum are on the same structures. There most ions with two or more negative charges don't bind their last electrons, which only the basis holds in. CCSD(T) is a composite estimate of its basis limit in a vacuum, with ωB97M-V's solvation energy added: Hartree–Fock in quadruple zeta, MP2's correlation extrapolated from triple and quadruple zeta (both by PySCF), and Psi4's DLPNO-CCSD(T) less its local MP2 in triple zeta, with its normal cut-offs, but for a tight one on pairs and looser ones on triples. The bases are jun-cc-pV(n+d)Z for H, B to F and Al to Cl, cc-pwCVnZ for the d block, and aug-cc-pwCVnZ less its highest diffuse shell for the heavier p block, with core potentials from Cu on. The d block's outer cores and the heavier p block's d shells are correlated, and other cores are frozen. On 14 small reactions of ours, the local approximation was 0.014 eV (0.6% of their mean size) from canonical CCSD(T) on average, and at most 0.04 eV (3%), and bound every complex a little too weakly.", "charges_and_bond_orders": "Charges, Wiberg's bond orders (both in intrinsic atomic orbitals) and frontier levels are ωB97M-V's in SMD. Atoms are numbered by their lines in that point's own structure, and angles are in degrees.", "free_energies": "A free energy adds to each method's energy the zero-point and thermal terms of a rigid rotor and harmonic oscillator, with Grimme's free-rotor entropy for soft modes, at 1 mol/L. Each state is the lowest arrangement that was found for it, with no symmetry number or entropy of conformers, so values are for one bond. Changes of conformer and of hydrogen bonds, the moves of protons away from an intermediate's centre or within the reactants' and products' complexes, and a metal's uptake of water are all taken to be fast.", "barriers_and_rates": "The barrier is the largest rise in free energy along the path, from the separate reactants, their complex, or any intermediate that is reached before that rise's top. B3LYP-D4, with estimated thermal terms, judges which minima off the path are so reached. But where such a minimum seemed deep enough to raise the barrier, and its way in lay within about 30 kJ/mol of that top, ωB97M-V at 25 °C settles it for all methods. Every method's barrier is along the path that is lowest by ωB97M-V, which needn't be its own lowest. Rates are Eyring's, with no tunnelling or recrossing. The continuum is that of pure water at 25 °C at every temperature, which is a rough stand-in for a hot or concentrated bath, and its own entropy is counted in the energy. Bringing molecules together costs a gas's entropy here, so a barrier from the separate reactants probably grows too fast with temperature, by roughly 15 kJ/mol in 100 K, and these rates give no reliable activation energy."}, "known_errors": "These calculations missed their check against measurements, in every method. On 31 measured rates of molecules in water, ωB97M-V's barriers are 13 kJ/mol (17%) off on average, which is over a hundredfold in rate. It orders 49 of 53 clearly different pairs of molecules' rates rightly, but its differences are about as far off as the measured ones are large. Against 19 etch rates of Si, Ge and their compounds, each taken as one site's barrier, it's 27 kJ/mol (30%) off, and orders only 16 of 21 clear pairs rightly, so it doesn't predict selectivities. Its 22 activation energies are 30 kJ/mol (51%) too low on average. No molecule tested an oxidation, fluoride's attack on Si, or any bond of Si or Ge but Si–O, and nothing tested HfO₂, ZrO₂, a low-k film or any III–V compound but AlN. For Si–O bonds, ωB97M-V's barriers are 13 kJ/mol (19%) too high on average for four methylsiloxanes with H₃O⁺ and OH⁻, but 30 (30%) too low against six etch rates of silica. In our own tests, three new searches in place of the one, with an earlier and less thorough way of following them up, moved 102 barriers by 4 kJ/mol (6%) on average, 13 of them by over 10, and by at most 26. Converging and vibrating the structures again in a triple-zeta basis on every atom moved 21 smaller cases' barriers by 1.2 kJ/mol (1.4%) on average, and by at most 4. The forces leave out the grid's response. Adding it, on a finer grid, moved 34 structures' free energies by 0.3 kJ/mol on average (0.4% of a typical barrier), and by at most 3.", "separate_reactants": {"about": "The zero of every level is the cluster alone at 1 mol/L, and the etchant together with its waters at 1 mol/L, each in the continuum. The etchant's waters are arranged as in a further search, for forms with fewer hydrogen bonds, whose softer vibrations lower the free energy. ", "cluster": {"centre": "Si2", "centre's_charge": 0.52, "centre's_neighbours": [{"atoms": "Si2–O1", "group": "OH, which leaves", "length_ang": 1.682, "bond_order": 0.74, "charge": -0.9, "hydrogen_bonds_accepted": 0}, {"atoms": "Si2–Si3", "group": "SiH₃", "length_ang": 2.348, "bond_order": 0.97, "charge": 0.39, "angle_from_the_leaving_atom": 106}, {"atoms": "Si2–Si4", "group": "SiH₃", "length_ang": 2.355, "bond_order": 0.95, "charge": 0.36, "angle_from_the_leaving_atom": 111}, {"atoms": "Si2–Si5", "group": "SiH₃", "length_ang": 2.355, "bond_order": 0.95, "charge": 0.36, "angle_from_the_leaving_atom": 111}], "highest_filled_eV": -9.275, "lowest_empty_eV": 0.667}, "etchant_with_its_waters": {"molecules": "HF₂⁻ + 3 H₂O", "highest_filled_eV": -11.33, "imaginary_modes_counted_as_real_per_cm": ["52i"]}}, "mechanism": "associative: the centre takes a new group, and the bond breaks afterwards", "lowest_path_found": [{"point": "the reactants' complex", "molecules": "Si₄H₁₀O + HF₂⁻ + 3 H₂O", "free_energy_at_25_C_kJ_per_mol": {"ωB97M-V": 30.1, "PBE0-D3(BJ)": 25.0, "r²SCAN-D4": 20.8, "LC-ωPBE-D3(BJ)": 32.2, "ωB97M-V in C-PCM": 27.7}, "energy_without_thermal_terms_by_ωB97M-V_kJ_per_mol": -39.2, "centre": "Si2", "centre's_charge": 0.5, "centre's_neighbours": [{"atoms": "Si2–O5", "group": "OH, which leaves", "length_ang": 1.674, "bond_order": 0.74, "charge": -0.87, "hydrogen_bonds_accepted": 2}, {"atoms": "Si2–Si1", "group": "SiH₃", "length_ang": 2.354, "bond_order": 0.95, "charge": 0.36, "angle_from_the_leaving_atom": 110}, {"atoms": "Si2–Si3", "group": "SiH₃", "length_ang": 2.354, "bond_order": 0.96, "charge": 0.36, "angle_from_the_leaving_atom": 111}, {"atoms": "Si2–Si4", "group": "SiH₃", "length_ang": 2.347, "bond_order": 0.97, "charge": 0.39, "angle_from_the_leaving_atom": 106}]}, {"point": "saddle 1", "what": "Between the two ends of its descents, Si2–F6 forms, H21 moves from F6 to O9 and H25 moves from O9 to F7.", "unstable_mode_per_cm": "95i", "that_mode_mostly_changes": ["Si2–F6"], "free_energy_at_25_C_kJ_per_mol": {"ωB97M-V": 62.7, "PBE0-D3(BJ)": 65.7, "r²SCAN-D4": 56.0, "LC-ωPBE-D3(BJ)": 71.7, "ωB97M-V in C-PCM": 57.9}, "energy_without_thermal_terms_by_ωB97M-V_kJ_per_mol": -15.9, "centre": "Si2", "centre's_charge": 0.63, "centre's_neighbours": [{"atoms": "Si2–O5", "group": "OH, which leaves", "length_ang": 1.696, "bond_order": 0.7, "charge": -0.86, "hydrogen_bonds_accepted": 1}, {"atoms": "Si2–Si1", "group": "SiH₃", "length_ang": 2.386, "bond_order": 0.89, "charge": 0.26, "angle_from_the_leaving_atom": 95}, {"atoms": "Si2–Si3", "group": "SiH₃", "length_ang": 2.345, "bond_order": 0.94, "charge": 0.37, "angle_from_the_leaving_atom": 117}, {"atoms": "Si2–Si4", "group": "SiH₃", "length_ang": 2.349, "bond_order": 0.94, "charge": 0.35, "angle_from_the_leaving_atom": 119}, {"atoms": "Si2–F6", "group": "F", "length_ang": 2.188, "bond_order": 0.17, "charge": -0.69, "hydrogen_bonds_accepted": 1, "angle_from_the_leaving_atom": 84}], "other_changing_bonds": [{"atoms": "F7–H25", "length_ang": 1.057, "bond_order": 0.5}, {"atoms": "O9–H25", "length_ang": 1.325, "bond_order": 0.33}]}, {"point": "intermediate 1", "what": "an adduct", "molecules": "Si₄H₁₀OF⁻ + HF + 3 H₂O", "free_energy_at_25_C_kJ_per_mol": {"ωB97M-V": 49.2, "PBE0-D3(BJ)": 56.2, "r²SCAN-D4": 49.0, "LC-ωPBE-D3(BJ)": 57.2, "ωB97M-V in C-PCM": 40.8}, "energy_without_thermal_terms_by_ωB97M-V_kJ_per_mol": -26.8, "centre": "Si2", "centre's_charge": 0.59, "centre's_neighbours": [{"atoms": "Si2–O5", "group": "OH, which leaves", "length_ang": 1.882, "bond_order": 0.44, "charge": -0.82, "hydrogen_bonds_accepted": 2}, {"atoms": "Si2–Si1", "group": "SiH₃", "length_ang": 2.351, "bond_order": 0.95, "charge": 0.36, "angle_from_the_leaving_atom": 95}, {"atoms": "Si2–Si3", "group": "SiH₃", "length_ang": 2.35, "bond_order": 0.95, "charge": 0.36, "angle_from_the_leaving_atom": 94}, {"atoms": "Si2–Si4", "group": "SiH₃", "length_ang": 2.348, "bond_order": 0.95, "charge": 0.36, "angle_from_the_leaving_atom": 92}, {"atoms": "Si2–F6", "group": "F", "length_ang": 1.845, "bond_order": 0.36, "charge": -0.69, "hydrogen_bonds_accepted": 0, "angle_from_the_leaving_atom": 178}]}, {"point": "saddle 2", "what": "Between the two ends of its descents, Si2–O5 breaks and H21 moves from F7 to O5.", "unstable_mode_per_cm": "79i", "that_mode_mostly_changes": ["O5–H21", "F7–H21", "Si2–O5"], "free_energy_at_25_C_kJ_per_mol": {"ωB97M-V": 42.8, "PBE0-D3(BJ)": 50.3, "r²SCAN-D4": 43.2, "LC-ωPBE-D3(BJ)": 48.9, "ωB97M-V in C-PCM": 45.5}, "energy_without_thermal_terms_by_ωB97M-V_kJ_per_mol": -24.8, "note": "By ωB97M-V, with the thermal terms, it lies under a neighbouring minimum, and so is no barrier from that side.", "centre": "Si2", "centre's_charge": 0.54, "centre's_neighbours": [{"atoms": "Si2–O5", "group": "OH, which leaves", "length_ang": 2.008, "bond_order": 0.36, "charge": -0.78, "hydrogen_bonds_accepted": 2}, {"atoms": "Si2–Si1", "group": "SiH₃", "length_ang": 2.348, "bond_order": 0.96, "charge": 0.38, "angle_from_the_leaving_atom": 88}, {"atoms": "Si2–Si3", "group": "SiH₃", "length_ang": 2.35, "bond_order": 0.96, "charge": 0.38, "angle_from_the_leaving_atom": 89}, {"atoms": "Si2–Si4", "group": "SiH₃", "length_ang": 2.35, "bond_order": 0.96, "charge": 0.37, "angle_from_the_leaving_atom": 88}, {"atoms": "Si2–F6", "group": "F", "length_ang": 1.811, "bond_order": 0.39, "charge": -0.64, "hydrogen_bonds_accepted": 1, "angle_from_the_leaving_atom": 178}], "other_changing_bonds": [{"atoms": "O5–H21", "length_ang": 1.237, "bond_order": 0.4}, {"atoms": "F7–H21", "length_ang": 1.118, "bond_order": 0.43}]}, {"point": "the products' complex", "molecules": "Si₄H₉F₂⁻ + 4 H₂O", "free_energy_at_25_C_kJ_per_mol": {"ωB97M-V": 7.7, "PBE0-D3(BJ)": 20.7, "r²SCAN-D4": 13.3, "LC-ωPBE-D3(BJ)": 20.5, "ωB97M-V in C-PCM": 10.3}, "energy_without_thermal_terms_by_ωB97M-V_kJ_per_mol": -68.1, "centre": "Si2", "centre's_charge": 0.61, "centre's_neighbours": [{"atoms": "Si2–O5", "group": "OH₂, which leaves", "length_ang": 4.365, "bond_order": 0, "charge": -0.88, "hydrogen_bonds_accepted": 0}, {"atoms": "Si2–Si1", "group": "SiH₃", "length_ang": 2.346, "bond_order": 0.96, "charge": 0.37}, {"atoms": "Si2–Si3", "group": "SiH₃", "length_ang": 2.346, "bond_order": 0.96, "charge": 0.37}, {"atoms": "Si2–Si4", "group": "SiH₃", "length_ang": 2.345, "bond_order": 0.96, "charge": 0.37}, {"atoms": "Si2–F6", "group": "F", "length_ang": 1.739, "bond_order": 0.45, "charge": -0.67, "hydrogen_bonds_accepted": 0}, {"atoms": "Si2–F7", "group": "F", "length_ang": 2.024, "bond_order": 0.26, "charge": -0.64, "hydrogen_bonds_accepted": 2}]}], "barrier": {"at_25_C_kJ_per_mol": {"ωB97M-V": 62.7, "PBE0-D3(BJ)": 65.7, "r²SCAN-D4": 56.0, "LC-ωPBE-D3(BJ)": 71.7, "ωB97M-V in C-PCM": 57.9}, "range_over_the_methods_kJ_per_mol": 15.7, "that_range_as_percent_of_ωB97M-V's_barrier": 25, "by_ωB97M-V_it_runs": "from the separate reactants to saddle 1", "its_parts_by_ωB97M-V_kJ_per_mol": {"energy_in_a_vacuum": -84.6, "the_continuum": 68.7, "zero_point_energy": 12.7, "thermal_enthalpy": -7.4, "minus_T_times_entropy": 73.3}, "the_same_rise_by_the_structures'_B3LYP-D4_kJ_per_mol": 73.0}, "rates": [{"celsius": 25, "barrier_by_ωB97M-V_kJ_per_mol": 62.7, "log10_of_the_rate_per_second_with_1_mol_per_L_of_etchant": {"ωB97M-V": 1.8, "PBE0-D3(BJ)": 1.3, "r²SCAN-D4": 3.0, "LC-ωPBE-D3(BJ)": 0.2, "ωB97M-V in C-PCM": 2.6}, "log10_of_the_dilute_rate_constant_from_the_separate_reactants_by_ωB97M-V_L_per_mol_s": 1.8}, {"celsius": 80, "barrier_by_ωB97M-V_kJ_per_mol": 75.5, "log10_of_the_rate_per_second_with_1_mol_per_L_of_etchant": {"ωB97M-V": 1.7, "PBE0-D3(BJ)": 1.3, "r²SCAN-D4": 2.7, "LC-ωPBE-D3(BJ)": 0.4, "ωB97M-V in C-PCM": 2.4}}], "another_path": {"mechanism": "direct: no adduct of the new group was found to lie on the path", "points": ["the reactants' complex", {"point": "saddle 3", "what": "Between the two ends of its descents, Si2–F6 forms, Si2–O5 breaks, H21 moves from F7 to O8 and H23 moves from O8 to O5.", "unstable_mode_per_cm": "681i", "that_mode_mostly_changes": ["O8–H23", "O5–H23", "F7–H21", "O8–H21"], "free_energy_at_25_C_kJ_per_mol": {"ωB97M-V": 68.2, "PBE0-D3(BJ)": 71.3, "r²SCAN-D4": 64.7, "LC-ωPBE-D3(BJ)": 68.2, "ωB97M-V in C-PCM": 69.2}, "energy_without_thermal_terms_by_ωB97M-V_kJ_per_mol": 14.5, "centre": "Si2", "centre's_charge": 0.52, "centre's_neighbours": [{"atoms": "Si2–O5", "group": "OH₂, which leaves", "length_ang": 1.995, "bond_order": 0.37, "charge": -0.78, "hydrogen_bonds_accepted": 0}, {"atoms": "Si2–Si1", "group": "SiH₃", "length_ang": 2.352, "bond_order": 0.96, "charge": 0.38, "angle_from_the_leaving_atom": 89}, {"atoms": "Si2–Si3", "group": "SiH₃", "length_ang": 2.349, "bond_order": 0.96, "charge": 0.37, "angle_from_the_leaving_atom": 89}, {"atoms": "Si2–Si4", "group": "SiH₃", "length_ang": 2.347, "bond_order": 0.96, "charge": 0.39, "angle_from_the_leaving_atom": 88}, {"atoms": "Si2–F6", "group": "F", "length_ang": 1.838, "bond_order": 0.37, "charge": -0.62, "hydrogen_bonds_accepted": 2, "angle_from_the_leaving_atom": 178}], "other_changing_bonds": [{"atoms": "O5–H23", "length_ang": 1.153, "bond_order": 0.48}, {"atoms": "F7–H21", "length_ang": 1.221, "bond_order": 0.34}, {"atoms": "O8–H21", "length_ang": 1.137, "bond_order": 0.5}, {"atoms": "O8–H23", "length_ang": 1.268, "bond_order": 0.37}]}, "the products' complex"], "barrier_at_25_C_kJ_per_mol": {"ωB97M-V": 68.2, "PBE0-D3(BJ)": 71.3, "r²SCAN-D4": 64.7, "LC-ωPBE-D3(BJ)": 68.2, "ωB97M-V in C-PCM": 69.2}}, "net_reaction": {"about": "That bond's reaction with the neutral reagent, between separate molecules in the continuum with no explicit water, each at 1 mol/L but for water, which is pure. Against eight measured equilibria, ωB97M-V's net reactions are 28 kJ/mol (109%) too favourable for the four in which HF replaces a borate's OH, and 6 (47%) off on average for the rest. Against the NBS tables (Wagman et al., J. Phys. Chem. Ref. Data 11, Suppl. 2, 1982), ωB97M-V in SMD hydrates a lone HF 14 kJ/mol (43%) too weakly, and a water 4 kJ/mol (16%) too strongly, which by itself makes the side with HF too high.", "smiles": "F + O[Si]([SiH3])([SiH3])[SiH3] >> F[Si]([SiH3])([SiH3])[SiH3] + O", "free_energy_at_25_C_kJ_per_mol": {"ωB97M-V": -31.5, "PBE0-D3(BJ)": -28.7, "r²SCAN-D4": -32.1, "LC-ωPBE-D3(BJ)": -29.7, "CCSD(T)": -30.8, "ωB97M-V in C-PCM": -28.6}, "energy_without_thermal_terms_by_ωB97M-V_kJ_per_mol": -39.8}, "other_saddles_or_held_points": {"about": "These are the structures' own B3LYP-D4 energies, with no thermal terms, above the reactants' complex. None is on the paths above.", "list": [{"between": ["the reactants' complex", "an adduct"], "is_a_saddle": true, "energy_kJ_per_mol": 65.7, "changing_bonds_ang": ["Si–O 1.97", "Si–F 1.87", "O–H 1.13", "F–H 1.24", "O–H 1.13", "O–H 1.30"]}]}, "starts_in_the_search": 9973, "series": ["Si–OH, with H or SiH₃ on the centre, in which what changes is the number of SiH₃ groups on the centre", "Si(SiH₃)₃–OH with each etchant"], "structures_ang": {"the separate cluster": ["O 1.769 0.957 -0.796", "Si 0.400 0.199 -0.180", "Si 0.738 -2.098 -0.523", "Si 0.139 0.630 2.121", "Si -1.545 0.896 -1.312", "H 1.812 1.925 -0.749", "H 1.955 -2.570 0.191", "H -0.440 -2.839 0.001", "H 0.890 -2.403 -1.970", "H 1.317 0.153 2.893", "H -0.026 2.088 2.373", "H -1.073 -0.075 2.619", "H -1.761 2.358 -1.143", "H -2.724 0.178 -0.758", "H -1.449 0.602 -2.767"], "the reactants' complex": ["Si -0.836 -3.031 0.275", "Si -1.290 -0.743 -0.041", "Si -2.783 -0.010 1.625", "Si -2.219 -0.390 -2.167", "O 0.129 0.146 0.000", "F 3.622 1.827 1.330", "F 3.258 2.366 -0.863", "O 2.289 -0.030 -1.828", "O 0.534 2.830 -0.791", "O 1.628 0.260 2.162", "H -0.177 -3.260 1.590", "H 0.063 -3.548 -0.792", "H -2.104 -3.809 0.242", "H -4.045 -0.795 1.546", "H -2.197 -0.195 2.980", "H -3.109 1.431 1.450", "H -2.525 1.050 -2.378", "H -1.283 -0.836 -3.233", "H -3.482 -1.167 -2.287", "H 0.678 0.151 0.841", "H 3.459 2.097 0.267", "H 1.492 -0.064 -1.261", "H 2.711 0.814 -1.563", "H 1.510 2.769 -0.858", "H 0.275 1.922 -0.530", "H 2.401 0.817 1.893", "H 2.003 -0.604 2.390"], "saddle 1": ["Si 0.975 -1.678 2.428", "Si 0.694 0.175 0.952", "Si 1.665 1.946 2.142", "Si 1.908 -0.532 -0.930", "O -1.000 0.092 0.926", "F 0.404 1.838 -0.440", "F -3.057 1.773 -0.289", "O -1.981 -1.999 -0.573", "O -1.507 1.749 -2.093", "O -1.732 -0.795 -3.022", "H 0.434 -2.967 1.894", "H 0.347 -1.506 3.775", "H 2.428 -1.926 2.685", "H 2.754 2.613 1.376", "H 0.635 2.975 2.461", "H 2.260 1.519 3.444", "H 1.035 -0.647 -2.130", "H 3.009 0.415 -1.260", "H 2.547 -1.870 -0.740", "H -1.482 0.832 0.514", "H -0.671 1.778 -1.526", "H -1.640 -1.289 0.025", "H -1.378 -2.746 -0.438", "H -1.547 0.834 -2.481", "H -2.420 1.777 -1.132", "H -0.882 -1.068 -3.400", "H -1.798 -1.293 -2.167"], "intermediate 1": ["Si 2.075 0.521 -1.044", "Si 1.100 -0.298 0.933", "Si 0.788 1.166 2.745", "Si 0.876 -2.619 1.208", "O -0.673 -0.145 0.316", "F 2.824 -0.513 1.552", "F -2.423 -0.878 1.767", "O -1.162 -1.323 -2.074", "O -1.883 1.121 -3.102", "O -1.313 2.324 -0.694", "H 2.956 1.690 -0.751", "H 1.119 0.953 -2.101", "H 2.954 -0.519 -1.654", "H 0.920 0.443 4.044", "H 1.828 2.236 2.758", "H -0.538 1.850 2.766", "H 1.931 -3.334 0.432", "H 1.074 -3.006 2.635", "H -0.434 -3.187 0.781", "H -0.915 0.769 0.024", "H -1.657 -0.556 1.132", "H -0.995 -0.974 -1.159", "H -1.889 -1.956 -1.976", "H -1.639 0.203 -2.822", "H -1.238 1.354 -3.787", "H -1.553 1.988 -1.593", "H -2.133 2.694 -0.334"], "saddle 2": ["Si 0.046 -2.600 -1.640", "Si -0.389 -0.412 -0.907", "Si 1.334 1.184 -0.834", "Si -2.519 0.153 -0.090", "O 0.101 -0.994 0.951", "F -0.788 0.166 -2.576", "F 2.310 -1.656 1.427", "O -0.040 0.969 2.922", "O -1.752 2.674 -3.046", "O 2.628 0.150 3.485", "H 1.511 -2.876 -1.618", "H -0.437 -2.864 -3.023", "H -0.594 -3.597 -0.735", "H 2.063 1.270 0.457", "H 0.765 2.532 -1.121", "H 2.334 0.903 -1.903", "H -2.969 -0.799 0.964", "H -2.500 1.509 0.528", "H -3.552 0.169 -1.162", "H -0.480 -1.683 1.312", "H 1.260 -1.355 1.189", "H -0.041 0.306 2.192", "H -0.086 1.828 2.476", "H -1.170 3.233 -2.510", "H -1.405 1.768 -2.908", "H 1.736 0.549 3.396", "H 2.633 -0.525 2.773"], "the products' complex": ["Si -1.577 0.880 -0.904", "Si -1.065 -1.408 -0.993", "Si -1.534 -2.741 0.879", "Si 0.616 -2.111 -2.470", "O 2.766 0.598 -0.396", "F -2.426 -1.901 -1.957", "F 0.517 -0.843 0.135", "O 0.334 2.925 2.147", "O 0.524 0.235 2.557", "O 1.834 3.239 -0.129", "H -0.457 1.704 -1.439", "H -2.796 1.234 -1.688", "H -1.814 1.325 0.497", "H -0.410 -3.677 1.162", "H -1.717 -1.904 2.099", "H -2.766 -3.566 0.722", "H 1.562 -3.046 -1.800", "H 0.080 -2.811 -3.674", "H 1.418 -0.955 -2.959", "H 2.464 1.529 -0.312", "H 1.957 0.066 -0.237", "H 0.501 -0.187 1.663", "H -0.594 3.111 1.938", "H 0.362 1.947 2.315", "H -0.247 -0.128 3.019", "H 1.270 3.159 0.682", "H 1.200 3.324 -0.858"], "saddle 3": ["Si -1.921 1.127 0.859", "Si -0.059 0.387 -0.371", "Si 1.368 -1.253 0.518", "Si 0.222 1.159 -2.569", "O -1.192 -1.075 -1.120", "F 0.938 1.761 0.333", "F -1.642 -4.658 0.505", "O -2.421 -2.434 0.462", "O 3.557 2.126 -0.424", "O 1.339 1.989 3.046", "H -1.935 2.615 0.912", "H -1.860 0.638 2.264", "H -3.216 0.677 0.281", "H 1.846 -2.160 -0.563", "H 0.629 -2.098 1.498", "H 2.561 -0.694 1.209", "H -1.022 1.828 -3.041", "H 1.339 2.133 -2.703", "H 0.488 0.024 -3.496", "H -0.775 -1.660 -1.773", "H -2.060 -3.512 0.477", "H -3.359 -2.438 0.222", "H -1.787 -1.739 -0.389", "H 3.507 2.228 -1.386", "H 2.625 2.009 -0.148", "H 1.616 1.102 3.318", "H 1.214 1.917 2.078"]}, "run_times": ["search by a learned potential (OrbMol-v2) plus a model of solvation (27 atoms): 918 s on 32 vCPUs (Intel Xeon).", "convergence of saddles, with the descents to their ends, by B3LYP-D4 in C-PCM water, in PySCF, 6 runs (27 atoms): 590 to 2,531 s each on 8 vCPUs (AMD EPYC, Intel Xeon).", "relaxation of the lowest candidates by B3LYP-D4 in C-PCM water, in PySCF, 3 runs (27 atoms): 420 to 606 s each on 8 vCPUs (AMD EPYC, Intel Xeon).", "vibrations by B3LYP-D4 in C-PCM water, in PySCF, 8 runs (14 to 27 atoms): 125 to 1,274 s each on 16 vCPUs (AMD EPYC, Intel Xeon).", "def2-TZVPD single points in PySCF, in four functionals in SMD water, and in ωB97M-V also in C-PCM and a vacuum, 13 runs (2 to 27 atoms): 11 to 859 s each on 4 vCPUs (AMD EPYC, Intel Xeon).", "search by a learned potential (OrbMol-v2) plus a model of solvation, 3 runs (12 to 15 atoms): 19 to 333 s each on 16 vCPUs (AMD EPYC).", "relaxation of the lowest candidates by B3LYP-D4 in C-PCM water, in PySCF, 5 runs (2 to 15 atoms): 12 to 105 s each on 4 vCPUs (AMD EPYC).", "vibrations by B3LYP-D4 in C-PCM water, in PySCF, 3 runs (2 to 12 atoms): 7 to 189 s each on 4 vCPUs (AMD EPYC).", "search by a learned potential (OrbMol-v2) plus a model of solvation, 2 runs (2 to 3 atoms): 10 to 11 s each on 4 vCPUs (AMD EPYC)."]}